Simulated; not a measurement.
{"formula": "BaTiOF4", "space_group": "Pbcm", "property": "Raman spectrum", "method": {"name": "harmonic modes at Γ, from force constants, Born charges and Raman tensors by perturbation theory in r²SCAN, with Placzek's formula for a powder's areas at 532 nm and 300 K, off resonance", "program": "The DFT code, with our own scripts for the modes, their symmetries and their areas", "known_error": "In our tests on 40 insulators, half of 110 measured Raman lines were met within 1.4%, and nine in ten within 7%; the line of largest area was the one that is measured strongest in 8 of 10 crystals (whose spectra we took from memory), and no efficiency was set against a measured one."}, "notes": ["Strongest means of largest area. Widths aren't calculated, and a narrow line may stand taller.", "Only a few kinds of bond are examined in naming a mode's motion, so it may also stretch others.", "The remaining notes are on the crystal's structure and ground state.", "In a wide-gap oxide of Ti, V, Nb, Ta, Mo or W, the gap in r²SCAN is typically 0 to 15% below the measured edge of absorption, by our tests."], "caution": "Some of these results are doubtful; see the notes after them.", "values": {"lines_allowed_by_symmetry": 42, "strongest_line_cm-1": 509, "strongest_line_percent_of_area": 17, "strongest_line_efficiency_1e-9_per_cm_per_sr": 62, "total_efficiency_1e-9_per_cm_per_sr": 360, "lines": [{"frequency_cm-1": 44, "symmetry": "Ag", "area_percent_of_strongest": null, "kinetic_energy_and_motion": "Ba 51%, F 25%, Ti 19%"}, {"frequency_cm-1": 52, "symmetry": "B2g", "area_percent_of_strongest": 1, "kinetic_energy_and_motion": "Ba 51%, Ti 24%, F 16%"}, {"frequency_cm-1": 65, "symmetry": "B2g", "area_percent_of_strongest": "<1", "kinetic_energy_and_motion": "F 76%, Ba 17%"}, {"frequency_cm-1": 74, "symmetry": "B3g", "area_percent_of_strongest": 3, "kinetic_energy_and_motion": "Ba 67%, F 33%"}, {"frequency_cm-1": 79, "symmetry": "B1g", "area_percent_of_strongest": "<1", "kinetic_energy_and_motion": "Ba 73%, F 20%"}, {"frequency_cm-1": 83, "symmetry": "Ag", "area_percent_of_strongest": 9, "kinetic_energy_and_motion": "Ba 72%, F 17%"}, {"frequency_cm-1": 95, "symmetry": "B1g", "area_percent_of_strongest": 1, "kinetic_energy_and_motion": "Ba 94%"}, {"frequency_cm-1": 107, "symmetry": "B3g", "area_percent_of_strongest": "<1", "kinetic_energy_and_motion": "F 64%, Ba 30%"}, {"frequency_cm-1": 107, "symmetry": "B2g", "area_percent_of_strongest": "<1", "kinetic_energy_and_motion": "F 63%, O 27%"}, {"frequency_cm-1": 111, "symmetry": "Ag", "area_percent_of_strongest": 4, "kinetic_energy_and_motion": "Ba 56%, F 30%"}, {"frequency_cm-1": 111, "symmetry": "B1g", "area_percent_of_strongest": 9, "kinetic_energy_and_motion": "F 58%, Ba 27%"}, {"frequency_cm-1": 134, "symmetry": "B2g", "area_percent_of_strongest": "<1", "kinetic_energy_and_motion": "F 72%, Ba 19%"}, {"frequency_cm-1": 136, "symmetry": "B1g", "area_percent_of_strongest": 1, "kinetic_energy_and_motion": "F 55%, Ti 36%"}, {"frequency_cm-1": 150, "symmetry": "Ag", "area_percent_of_strongest": 10, "kinetic_energy_and_motion": "F 78%, Ba 17%"}, {"frequency_cm-1": 158, "symmetry": "B3g", "area_percent_of_strongest": 13, "kinetic_energy_and_motion": "F 94%"}, {"frequency_cm-1": 184, "symmetry": "Ag", "area_percent_of_strongest": 9, "kinetic_energy_and_motion": "F 82%"}, {"frequency_cm-1": 184, "symmetry": "B1g", "area_percent_of_strongest": 13, "kinetic_energy_and_motion": "F 72%, Ti 19%"}, {"frequency_cm-1": 187, "symmetry": "B2g", "area_percent_of_strongest": 21, "kinetic_energy_and_motion": "F 62%, O 28%"}, {"frequency_cm-1": 209, "symmetry": "B3g", "area_percent_of_strongest": 3, "kinetic_energy_and_motion": "F 83%"}, {"frequency_cm-1": 229, "symmetry": "B1g", "area_percent_of_strongest": "<1", "kinetic_energy_and_motion": "F 75%, Ti 19%"}, {"frequency_cm-1": 245, "symmetry": "Ag", "area_percent_of_strongest": 42, "kinetic_energy_and_motion": "F 76%, Ti 21%"}, {"frequency_cm-1": 257, "symmetry": "B2g", "area_percent_of_strongest": 34, "kinetic_energy_and_motion": "F 55%, O 23%, Ti 20%"}, {"frequency_cm-1": 279, "symmetry": "B3g", "area_percent_of_strongest": 3, "kinetic_energy_and_motion": "F 82%, O 15%"}, {"frequency_cm-1": 288, "symmetry": "B1g", "area_percent_of_strongest": 3, "kinetic_energy_and_motion": "F 78%, Ti 19%"}, {"frequency_cm-1": 299, "symmetry": "Ag", "area_percent_of_strongest": 41, "kinetic_energy_and_motion": "F 84%"}, {"frequency_cm-1": 299, "symmetry": "B2g", "area_percent_of_strongest": "<1", "kinetic_energy_and_motion": "F 62%, Ti 26%"}, {"frequency_cm-1": 324, "symmetry": "B3g", "area_percent_of_strongest": 22, "kinetic_energy_and_motion": "F 52%, O 30%, Ti 17%"}, {"frequency_cm-1": 333, "symmetry": "B1g", "area_percent_of_strongest": "<1", "kinetic_energy_and_motion": "F 87%"}, {"frequency_cm-1": 344, "symmetry": "Ag", "area_percent_of_strongest": 40, "kinetic_energy_and_motion": "F 72%, Ti 18%"}, {"frequency_cm-1": 391, "symmetry": "B1g", "area_percent_of_strongest": 3, "kinetic_energy_and_motion": "O 57%, F 40%"}, {"frequency_cm-1": 392, "symmetry": "B3g", "area_percent_of_strongest": 9, "kinetic_energy_and_motion": "F 87%; stretches Ti–F"}, {"frequency_cm-1": 402, "symmetry": "B2g", "area_percent_of_strongest": 17, "kinetic_energy_and_motion": "F 89%; stretches Ti–F"}, {"frequency_cm-1": 403, "symmetry": "Ag", "area_percent_of_strongest": 2, "kinetic_energy_and_motion": "F 92%; stretches Ti–F"}, {"frequency_cm-1": 411, "symmetry": "B1g", "area_percent_of_strongest": 6, "kinetic_energy_and_motion": "F 69%, O 18%; stretches Ti–F"}, {"frequency_cm-1": 509, "symmetry": "Ag", "area_percent_of_strongest": 100, "kinetic_energy_and_motion": "O 50%, Ti 28%, F 22%"}, {"frequency_cm-1": 513, "symmetry": "B2g", "area_percent_of_strongest": 84, "kinetic_energy_and_motion": "O 93%; stretches Ti–O"}, {"frequency_cm-1": 518, "symmetry": "B1g", "area_percent_of_strongest": 3, "kinetic_energy_and_motion": "F 82%, Ti 16%; stretches Ti–F"}, {"frequency_cm-1": 520, "symmetry": "B3g", "area_percent_of_strongest": 2, "kinetic_energy_and_motion": "Ti 65%, O 29%"}, {"frequency_cm-1": 574, "symmetry": "Ag", "area_percent_of_strongest": 5, "kinetic_energy_and_motion": "Ti 47%, F 46%; stretches Ti–F"}, {"frequency_cm-1": 584, "symmetry": "Ag", "area_percent_of_strongest": 72, "kinetic_energy_and_motion": "F 76%, Ti 23%; stretches Ti–F"}, {"frequency_cm-1": 599, "symmetry": "B1g", "area_percent_of_strongest": 2, "kinetic_energy_and_motion": "F 56%, Ti 35%; stretches Ti–F"}, {"frequency_cm-1": 858, "symmetry": "B1g", "area_percent_of_strongest": "<1", "kinetic_energy_and_motion": "O 84%; stretches Ti–O"}], "optical_modes_by_where_symmetry_allows_them": {"Raman": "12Ag + 13B1g + 9B2g + 8B3g", "infrared": "8B1u + 12B2u + 11B3u", "neither Raman nor infrared": "8Au"}, "mean_electronic_permittivity": 3.01}, "structure": {"cell": {"a": 5.152, "b": 13.741, "c": 5.532}, "sites": [["Ba", "4d", 0.2415, 0.0932, 0.25], ["Ti", "4d", 0.186, 0.8232, 0.25], ["O", "4c", 0.9533, 0.25, 0], ["F", "4d", 0.1023, 0.4134, 0.25], ["F", "4d", 0.4905, 0.2647, 0.25], ["F", "8e", 0.3188, 0.5816, 0.5126]], "relaxed_in": "r²SCAN", "starting_structure": "a measured one from the Crystallography Open Database"}, "ground_state": {"method": "r²SCAN", "program": "dft", "energy_above_hull_meV_per_atom": 0, "magnetic_order": "none"}, "notes_on_the_results": {"notes": ["Its lines under 50 cm⁻¹ aren't counted among the strongest, in the shares or in the efficiencies. They lie close to the laser's own line, and their areas go nearly as the inverse square of an unsure frequency. As calculated, and in percent of the strongest line above 50 cm⁻¹, the area is 6 at 44 cm⁻¹.", "The line at 513 cm⁻¹ is 84% as strong as the strongest, so a small error could make them change places.", "In the vibration at 509 cm⁻¹, with the largest move of an atom taken as 0.1 Å, the first-order changes of length include −0.02 to +0.07 Å for Ti–F (1.85 to 1.98 Å long, and changing most at 1.94), +0.06 Å for Ti–O (1.85 Å long), −0.02 to +0.01 Å for Ba–F (2.68 to 3.04 Å long, and changing most at 2.70) and −0.05 Å for Ba–O (2.96 Å long).", "For the three strongest lines above 50 cm⁻¹, the sites with at least 15% of the kinetic energy are: O (50%) and Ti (28%) in the Ag line at 509 cm⁻¹; O (93%) in the B2g line at 513 cm⁻¹; F2 (59%) and Ti (23%) in the Ag line at 584 cm⁻¹. An element's sites are numbered in the structure's order.", "A separate calculation of its harmonic spectrum, by frozen waves, found no imaginary mode at its own wavevectors."]}, "run_times": {"this_property": ["r²SCAN DFPT Γ-point phonons, permittivity and Born charges with their ground state (28 atoms, 24 k-points, further k-points of its own for the field's response): 90 s on 16 vCPUs (AMD EPYC).", "r²SCAN DFPT Raman tensors and χ⁽²⁾ with their ground state (28 atoms, 18 k-points, 32-point k-mesh for the density and further k-points of its own for the field's response): 2.8 min on 16 vCPUs (AMD EPYC).", "Together these used 69 vCPU-minutes."]}}